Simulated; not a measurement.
{"formula": "Ca4GdO(BO3)3", "space_group": "Cm", "property": "the elastic constants, and the bulk, shear and Young's moduli", "method": {"name": "small strains, starting from the crystal as relaxed in BEEF-vdW", "program": "VASP 6.6.1", "run_in": "BEEF-vdW", "as_run": ["VASP strained the relaxed crystal, in BEEF-vdW."], "in_general": "The cell is strained slightly along each independent direction, its atoms are relaxed, and the elastic constants are read from the stresses, in the ground state's own method and magnetic order. The moduli are Hill's means for a dense polycrystal at 0 K. They say how a perfect crystal gives at first, and nothing of when it yields or breaks. Our DFT code, VASP or ABINIT gives the forces and stresses, and our own scripts fit the constants to them. Outside our DFT code they also relax the atoms, and they correct VASP's stress for its cutoff."}, "notes": ["VASP strained the relaxed crystal, in BEEF-vdW."], "values": {"bulk_modulus_in_GPa": 93, "shear_modulus_in_GPa": 42, "Young's_modulus_in_GPa": 109}, "structure": {"cell": {"a": 8.17, "b": 16.235, "c": 3.596, "beta": 101.27}, "sites": [["Ca", "4b", 0, 0.113, 0], ["Ca", "4b", 0.1217, 0.3183, 0.3302], ["Gd", "2a", 0.3595, 0, 0.6752], ["B", "2a", 0.734, 0, 0.3742], ["B", "4b", 0.3071, 0.1951, 0.7527], ["O", "2a", 0.1861, 0, 0.094], ["O", "2a", 0.5603, 0, 0.2806], ["O", "4b", 0.1507, 0.1726, 0.5562], ["O", "4b", 0.3192, 0.4259, 0.4205], ["O", "4b", 0.3251, 0.2696, 0.9421], ["O", "4b", 0.4443, 0.1436, 0.7551]], "relaxed_in": "BEEF-vdW", "starting_structure": "a measured one from the Crystallography Open Database"}, "notes_on_the_results": {"notes": ["Elastic constants in GPa (atoms relaxed under strains of about 1%, x along a and y in the plane of a and b): C₁₁ = 156, C₁₂ = 57.5, C₁₃ = 70.0, C₂₂ = 159, C₂₃ = 59.0, C₃₃ = 148, C₄₄ = 29.7, C₅₅ = 42.1, C₆₆ = 49.2, C₁₅ = 4.8, C₂₅ = 1.7, C₃₅ = 4.5, C₄₆ = 4.6.", "A polycrystal, by Hill's mean: bulk modulus 92.8 GPa, shear modulus 41.8 GPa, Young's modulus 109 GPa, Poisson's ratio 0.30."]}, "run_times": {"this_calculation": ["The learned potential PET-OMat, finite-difference Hessian to precondition DFT's relaxation, 9 runs (18 atoms): 14 to 17 s each on 4 vCPUs (Intel Xeon), summing to 2.3 min.", "VASP, BEEF-vdW relaxation in a fixed cell for the elastic constants, 9 runs (18 atoms, 81 k-points, spin-polarised): from 7.1 min (2 steps) to 24 min (4 steps) on 32 vCPUs, summing to 2.3 h.", "Together these used 72 vCPU-hours."]}}